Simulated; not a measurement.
{"series": "dissociative adsorption, as the crystal changes (reaction: H₂O(g) → OH* + H*; face: (110); cover of the other sites: H; site: two bonded surface atoms)", "what_changes": "the crystal", "about": "These values are gathered from the members' own records, and the series may have further members that aren't given here. A pair of members is compared in the methods that have both. The methods disagree on it if two put it in opposite orders, each by more than any stated margin, and it's otherwise too close to tell if one is within that margin. Signs are counted likewise. A percentage is null where the mean size is within the margin. Agreement between methods doesn't show that they're right.", "quantities": [{"quantity": "the barrier from the lowest earlier minimum on the surface to the saddle, in eV", "methods_and_checks": [{"for": ["Ge, at two bonded surface atoms (bare Ge and bare Ge)", "Si, at two bonded surface atoms (bare Si and bare Si)"], "about": "Plane-wave PAW DFT on slabs in the DFT code, with no zero-point terms. A learned potential proposed the structures, r²SCAN+rVV10 converged them, and any other method is a single point on those. This sort of step missed our check against measurements. Against 3 measured activation energies of hydrides' and HCl's sticking on Si(001) and Ge(001), with zero-point terms added and the lowest of our mechanisms for each, r²SCAN+rVV10 was off by 0.33 eV on average (98% of their mean size), and too low in each. On the same structures the error was 0.26 eV (77%) in HSE06-D3(BJ), 0.21 eV (62%) in rev-vdW-DF2, 0.19 eV (57%) in RPBE. An apparent activation energy of sticking is only a rough measure of the saddle's energy from the gas. RPBE has no dispersion term, so can put a state that dispersion binds, as it does a large adsorbed molecule, far too high. The methods' agreement is therefore also counted without it. A value “on a cluster” is a hybrid's on the slab, corrected to the named method on a cluster that is cut from it, and so isn't independent of that hybrid's."}, {"for": ["diamond, at two bonded surface atoms (bare C and bare C)"], "about": "Plane-wave PAW DFT on slabs in the DFT code, with no zero-point terms. A learned potential proposed the structures, r²SCAN+rVV10 converged them, and any other method is a single point on those. This sort of step missed our check against measurements. Against 3 measured activation energies of hydrides' and HCl's sticking on Si(001) and Ge(001), with zero-point terms added and the lowest of our mechanisms for each, r²SCAN+rVV10 was off by 0.33 eV on average (98% of their mean size), and too low in each. On the same structures the error was 0.26 eV (77%) in HSE06-D3(BJ), 0.21 eV (62%) in rev-vdW-DF2, 0.19 eV (57%) in RPBE. An apparent activation energy of sticking is only a rough measure of the saddle's energy from the gas. RPBE has no dispersion term, so can put a state that dispersion binds, as it does a large adsorbed molecule, far too high. The methods' agreement is therefore also counted without it."}], "members": [{"member": "Ge, at two bonded surface atoms (bare Ge and bare Ge)", "r²SCAN+rVV10": 1.04, "CCSD(T) on a cluster": 1.22, "HSE06-D3(BJ)": 1.2, "rev-vdW-DF2": 1.18, "RPBE": 1.2, "ωB97M-V on a cluster": 1.31}, {"member": "Si, at two bonded surface atoms (bare Si and bare Si)", "r²SCAN+rVV10": 0.52, "CCSD(T) on a cluster": 0.69, "HSE06-D3(BJ)": 0.62, "rev-vdW-DF2": 0.54, "RPBE": 0.53, "ωB97M-V on a cluster": 0.74}, {"member": "diamond, at two bonded surface atoms (bare C and bare C)", "note": "No path was found."}], "agreement": {"margin": 0.03, "all methods but CCSD(T) on a cluster and RPBE and ωB97M-V on a cluster": {"on_each_member's_sign": {"agree": 2, "disagree": 0}, "on_each_pair's_order": {"agree": 1, "disagree": 0}}, "all methods": {"on_each_member's_sign": {"agree": 2, "disagree": 0}, "on_each_pair's_order": {"agree": 1, "disagree": 0}}, "HSE06-D3(BJ) against r²SCAN+rVV10": {"on_each_member's_sign": {"agree": 2, "disagree": 0}, "on_each_pair's_order": {"agree": 1, "disagree": 0}, "mean_difference": 0.13, "mean_absolute_difference_as_percent_of_the_mean_size": 16.7, "mean_absolute_difference_in_changes_between_members_as_percent_of_their_mean_size": 11.5}, "rev-vdW-DF2 against r²SCAN+rVV10": {"on_each_member's_sign": {"agree": 2, "disagree": 0}, "on_each_pair's_order": {"agree": 1, "disagree": 0}, "mean_difference": 0.08, "mean_absolute_difference_as_percent_of_the_mean_size": 10.3, "mean_absolute_difference_in_changes_between_members_as_percent_of_their_mean_size": 23.1}, "CCSD(T) on a cluster against r²SCAN+rVV10": {"on_each_member's_sign": {"agree": 2, "disagree": 0}, "on_each_pair's_order": {"agree": 1, "disagree": 0}, "mean_difference": 0.175, "mean_absolute_difference_as_percent_of_the_mean_size": 22.4, "mean_absolute_difference_in_changes_between_members_as_percent_of_their_mean_size": 1.9}, "RPBE against r²SCAN+rVV10": {"on_each_member's_sign": {"agree": 2, "disagree": 0}, "on_each_pair's_order": {"agree": 1, "disagree": 0}, "mean_difference": 0.085, "mean_absolute_difference_as_percent_of_the_mean_size": 10.9, "mean_absolute_difference_in_changes_between_members_as_percent_of_their_mean_size": 28.8}, "ωB97M-V on a cluster against r²SCAN+rVV10": {"on_each_member's_sign": {"agree": 2, "disagree": 0}, "on_each_pair's_order": {"agree": 1, "disagree": 0}, "mean_difference": 0.245, "mean_absolute_difference_as_percent_of_the_mean_size": 31.4, "mean_absolute_difference_in_changes_between_members_as_percent_of_their_mean_size": 9.6}}}, {"quantity": "the largest rise on the whole way from the reactants to the products, any desorption included, in eV", "methods_and_checks": [{"for": ["Ge, at two bonded surface atoms (bare Ge and bare Ge)", "Si, at two bonded surface atoms (bare Si and bare Si)"], "about": "Plane-wave PAW DFT on slabs in the DFT code, with no zero-point terms. A learned potential proposed the structures, r²SCAN+rVV10 converged them, and any other method is a single point on those. This sort of step missed our check against measurements. Against 3 measured activation energies of hydrides' and HCl's sticking on Si(001) and Ge(001), with zero-point terms added and the lowest of our mechanisms for each, r²SCAN+rVV10 was off by 0.33 eV on average (98% of their mean size), and too low in each. On the same structures the error was 0.26 eV (77%) in HSE06-D3(BJ), 0.21 eV (62%) in rev-vdW-DF2, 0.19 eV (57%) in RPBE. An apparent activation energy of sticking is only a rough measure of the saddle's energy from the gas. RPBE has no dispersion term, so can put a state that dispersion binds, as it does a large adsorbed molecule, far too high. The methods' agreement is therefore also counted without it. A value “on a cluster” is a hybrid's on the slab, corrected to the named method on a cluster that is cut from it, and so isn't independent of that hybrid's."}, {"for": ["diamond, at two bonded surface atoms (bare C and bare C)"], "about": "Plane-wave PAW DFT on slabs in the DFT code, with no zero-point terms. A learned potential proposed the structures, r²SCAN+rVV10 converged them, and any other method is a single point on those. This sort of step missed our check against measurements. Against 3 measured activation energies of hydrides' and HCl's sticking on Si(001) and Ge(001), with zero-point terms added and the lowest of our mechanisms for each, r²SCAN+rVV10 was off by 0.33 eV on average (98% of their mean size), and too low in each. On the same structures the error was 0.26 eV (77%) in HSE06-D3(BJ), 0.21 eV (62%) in rev-vdW-DF2, 0.19 eV (57%) in RPBE. An apparent activation energy of sticking is only a rough measure of the saddle's energy from the gas. RPBE has no dispersion term, so can put a state that dispersion binds, as it does a large adsorbed molecule, far too high. The methods' agreement is therefore also counted without it."}], "members": [{"member": "Ge, at two bonded surface atoms (bare Ge and bare Ge)", "r²SCAN+rVV10": 1.04, "CCSD(T) on a cluster": 1.22, "HSE06-D3(BJ)": 1.2, "rev-vdW-DF2": 1.18, "RPBE": 1.2, "ωB97M-V on a cluster": 1.31}, {"member": "Si, at two bonded surface atoms (bare Si and bare Si)", "r²SCAN+rVV10": 0.52, "CCSD(T) on a cluster": 0.69, "HSE06-D3(BJ)": 0.62, "rev-vdW-DF2": 0.54, "RPBE": 0.53, "ωB97M-V on a cluster": 0.74}, {"member": "diamond, at two bonded surface atoms (bare C and bare C)", "note": "No path was found."}], "agreement": {"margin": 0.03, "all methods but CCSD(T) on a cluster and RPBE and ωB97M-V on a cluster": {"on_each_member's_sign": {"agree": 2, "disagree": 0}, "on_each_pair's_order": {"agree": 1, "disagree": 0}}, "all methods": {"on_each_member's_sign": {"agree": 2, "disagree": 0}, "on_each_pair's_order": {"agree": 1, "disagree": 0}}, "HSE06-D3(BJ) against r²SCAN+rVV10": {"on_each_member's_sign": {"agree": 2, "disagree": 0}, "on_each_pair's_order": {"agree": 1, "disagree": 0}, "mean_difference": 0.13, "mean_absolute_difference_as_percent_of_the_mean_size": 16.7, "mean_absolute_difference_in_changes_between_members_as_percent_of_their_mean_size": 11.5}, "rev-vdW-DF2 against r²SCAN+rVV10": {"on_each_member's_sign": {"agree": 2, "disagree": 0}, "on_each_pair's_order": {"agree": 1, "disagree": 0}, "mean_difference": 0.08, "mean_absolute_difference_as_percent_of_the_mean_size": 10.3, "mean_absolute_difference_in_changes_between_members_as_percent_of_their_mean_size": 23.1}, "CCSD(T) on a cluster against r²SCAN+rVV10": {"on_each_member's_sign": {"agree": 2, "disagree": 0}, "on_each_pair's_order": {"agree": 1, "disagree": 0}, "mean_difference": 0.175, "mean_absolute_difference_as_percent_of_the_mean_size": 22.4, "mean_absolute_difference_in_changes_between_members_as_percent_of_their_mean_size": 1.9}, "RPBE against r²SCAN+rVV10": {"on_each_member's_sign": {"agree": 2, "disagree": 0}, "on_each_pair's_order": {"agree": 1, "disagree": 0}, "mean_difference": 0.085, "mean_absolute_difference_as_percent_of_the_mean_size": 10.9, "mean_absolute_difference_in_changes_between_members_as_percent_of_their_mean_size": 28.8}, "ωB97M-V on a cluster against r²SCAN+rVV10": {"on_each_member's_sign": {"agree": 2, "disagree": 0}, "on_each_pair's_order": {"agree": 1, "disagree": 0}, "mean_difference": 0.245, "mean_absolute_difference_as_percent_of_the_mean_size": 31.4, "mean_absolute_difference_in_changes_between_members_as_percent_of_their_mean_size": 9.6}}}, {"quantity": "the saddle's energy from the gas, in eV", "methods_and_checks": [{"for": ["Ge, at two bonded surface atoms (bare Ge and bare Ge)", "Si, at two bonded surface atoms (bare Si and bare Si)"], "about": "Plane-wave PAW DFT on slabs in the DFT code, with no zero-point terms. A learned potential proposed the structures, r²SCAN+rVV10 converged them, and any other method is a single point on those. This sort of step missed our check against measurements. Against 3 measured activation energies of hydrides' and HCl's sticking on Si(001) and Ge(001), with zero-point terms added and the lowest of our mechanisms for each, r²SCAN+rVV10 was off by 0.33 eV on average (98% of their mean size), and too low in each. On the same structures the error was 0.26 eV (77%) in HSE06-D3(BJ), 0.21 eV (62%) in rev-vdW-DF2, 0.19 eV (57%) in RPBE. An apparent activation energy of sticking is only a rough measure of the saddle's energy from the gas. RPBE has no dispersion term, so can put a state that dispersion binds, as it does a large adsorbed molecule, far too high. The methods' agreement is therefore also counted without it. A value “on a cluster” is a hybrid's on the slab, corrected to the named method on a cluster that is cut from it, and so isn't independent of that hybrid's."}, {"for": ["diamond, at two bonded surface atoms (bare C and bare C)"], "about": "Plane-wave PAW DFT on slabs in the DFT code, with no zero-point terms. A learned potential proposed the structures, r²SCAN+rVV10 converged them, and any other method is a single point on those. This sort of step missed our check against measurements. Against 3 measured activation energies of hydrides' and HCl's sticking on Si(001) and Ge(001), with zero-point terms added and the lowest of our mechanisms for each, r²SCAN+rVV10 was off by 0.33 eV on average (98% of their mean size), and too low in each. On the same structures the error was 0.26 eV (77%) in HSE06-D3(BJ), 0.21 eV (62%) in rev-vdW-DF2, 0.19 eV (57%) in RPBE. An apparent activation energy of sticking is only a rough measure of the saddle's energy from the gas. RPBE has no dispersion term, so can put a state that dispersion binds, as it does a large adsorbed molecule, far too high. The methods' agreement is therefore also counted without it."}], "members": [{"member": "Ge, at two bonded surface atoms (bare Ge and bare Ge)", "r²SCAN+rVV10": 0.34, "CCSD(T) on a cluster": 0.59, "HSE06-D3(BJ)": 0.54, "rev-vdW-DF2": 0.59, "RPBE": 0.98, "ωB97M-V on a cluster": 0.57}, {"member": "Si, at two bonded surface atoms (bare Si and bare Si)", "r²SCAN+rVV10": -0.44, "CCSD(T) on a cluster": -0.16, "HSE06-D3(BJ)": -0.27, "rev-vdW-DF2": -0.3, "RPBE": 0.11, "ωB97M-V on a cluster": -0.23}, {"member": "diamond, at two bonded surface atoms (bare C and bare C)", "note": "No path was found."}], "agreement": {"margin": 0.03, "all methods but CCSD(T) on a cluster and RPBE and ωB97M-V on a cluster": {"on_each_member's_sign": {"agree": 2, "disagree": 0}, "on_each_pair's_order": {"agree": 1, "disagree": 0}}, "all methods": {"on_each_member's_sign": {"agree": 1, "disagree": 1}, "on_each_pair's_order": {"agree": 1, "disagree": 0}}, "HSE06-D3(BJ) against r²SCAN+rVV10": {"on_each_member's_sign": {"agree": 2, "disagree": 0}, "on_each_pair's_order": {"agree": 1, "disagree": 0}, "mean_difference": 0.185, "mean_absolute_difference_as_percent_of_the_mean_size": 47.4, "mean_absolute_difference_in_changes_between_members_as_percent_of_their_mean_size": 3.8}, "rev-vdW-DF2 against r²SCAN+rVV10": {"on_each_member's_sign": {"agree": 2, "disagree": 0}, "on_each_pair's_order": {"agree": 1, "disagree": 0}, "mean_difference": 0.195, "mean_absolute_difference_as_percent_of_the_mean_size": 50.0, "mean_absolute_difference_in_changes_between_members_as_percent_of_their_mean_size": 14.1}, "CCSD(T) on a cluster against r²SCAN+rVV10": {"on_each_member's_sign": {"agree": 2, "disagree": 0}, "on_each_pair's_order": {"agree": 1, "disagree": 0}, "mean_difference": 0.265, "mean_absolute_difference_as_percent_of_the_mean_size": 67.9, "mean_absolute_difference_in_changes_between_members_as_percent_of_their_mean_size": 3.8}, "RPBE against r²SCAN+rVV10": {"on_each_member's_sign": {"agree": 1, "disagree": 1}, "on_each_pair's_order": {"agree": 1, "disagree": 0}, "mean_difference": 0.595, "mean_absolute_difference_as_percent_of_the_mean_size": 152.6, "mean_absolute_difference_in_changes_between_members_as_percent_of_their_mean_size": 11.5}, "ωB97M-V on a cluster against r²SCAN+rVV10": {"on_each_member's_sign": {"agree": 2, "disagree": 0}, "on_each_pair's_order": {"agree": 1, "disagree": 0}, "mean_difference": 0.22, "mean_absolute_difference_as_percent_of_the_mean_size": 56.4, "mean_absolute_difference_in_changes_between_members_as_percent_of_their_mean_size": 2.6}}}, {"quantity": "the adsorption energy, in eV", "methods_and_checks": [{"for": ["Ge, at two bonded surface atoms (bare Ge and bare Ge)", "Si, at two bonded surface atoms (bare Si and bare Si)"], "about": "Plane-wave PAW DFT on slabs in the DFT code, with no zero-point terms. A learned potential proposed the structures, r²SCAN+rVV10 converged them, and any other method is a single point on those. This sort of step missed our check against measurements. Against 3 measured activation energies of hydrides' and HCl's sticking on Si(001) and Ge(001), with zero-point terms added and the lowest of our mechanisms for each, r²SCAN+rVV10 was off by 0.33 eV on average (98% of their mean size), and too low in each. On the same structures the error was 0.26 eV (77%) in HSE06-D3(BJ), 0.21 eV (62%) in rev-vdW-DF2, 0.19 eV (57%) in RPBE. An apparent activation energy of sticking is only a rough measure of the saddle's energy from the gas. RPBE has no dispersion term, so can put a state that dispersion binds, as it does a large adsorbed molecule, far too high. The methods' agreement is therefore also counted without it. A value “on a cluster” is a hybrid's on the slab, corrected to the named method on a cluster that is cut from it, and so isn't independent of that hybrid's."}, {"for": ["diamond, at two bonded surface atoms (bare C and bare C)"], "about": "Plane-wave PAW DFT on slabs in the DFT code, with no zero-point terms. A learned potential proposed the structures, r²SCAN+rVV10 converged them, and any other method is a single point on those. This sort of step missed our check against measurements. Against 3 measured activation energies of hydrides' and HCl's sticking on Si(001) and Ge(001), with zero-point terms added and the lowest of our mechanisms for each, r²SCAN+rVV10 was off by 0.33 eV on average (98% of their mean size), and too low in each. On the same structures the error was 0.26 eV (77%) in HSE06-D3(BJ), 0.21 eV (62%) in rev-vdW-DF2, 0.19 eV (57%) in RPBE. An apparent activation energy of sticking is only a rough measure of the saddle's energy from the gas. RPBE has no dispersion term, so can put a state that dispersion binds, as it does a large adsorbed molecule, far too high. The methods' agreement is therefore also counted without it."}], "members": [{"member": "Ge, at two bonded surface atoms (bare Ge and bare Ge)", "r²SCAN+rVV10": -0.71, "CCSD(T) on a cluster": -0.64, "HSE06-D3(BJ)": -0.66, "rev-vdW-DF2": -0.59, "RPBE": -0.21, "ωB97M-V on a cluster": -0.74}, {"member": "Si, at two bonded surface atoms (bare Si and bare Si)", "r²SCAN+rVV10": -0.96, "CCSD(T) on a cluster": -0.85, "HSE06-D3(BJ)": -0.89, "rev-vdW-DF2": -0.84, "RPBE": -0.42, "ωB97M-V on a cluster": -0.97}, {"member": "diamond, at two bonded surface atoms (bare C and bare C)", "r²SCAN+rVV10": -0.35, "HSE06-D3(BJ)": -0.32, "rev-vdW-DF2": -0.34, "RPBE": -0.1, "ωB97M-V": -0.33}], "agreement": {"margin": 0.03, "all methods but CCSD(T) on a cluster and RPBE and ωB97M-V on a cluster": {"on_each_member's_sign": {"agree": 3, "disagree": 0}, "on_each_pair's_order": {"agree": 3, "disagree": 0}}, "all methods": {"on_each_member's_sign": {"agree": 3, "disagree": 0}, "on_each_pair's_order": {"agree": 3, "disagree": 0}}, "HSE06-D3(BJ) against r²SCAN+rVV10": {"on_each_member's_sign": {"agree": 3, "disagree": 0}, "on_each_pair's_order": {"agree": 3, "disagree": 0}, "mean_difference": 0.05, "mean_absolute_difference_as_percent_of_the_mean_size": 7.4, "mean_absolute_difference_in_changes_between_members_as_percent_of_their_mean_size": 6.6}, "rev-vdW-DF2 against r²SCAN+rVV10": {"on_each_member's_sign": {"agree": 3, "disagree": 0}, "on_each_pair's_order": {"agree": 3, "disagree": 0}, "mean_difference": 0.0833, "mean_absolute_difference_as_percent_of_the_mean_size": 12.4, "mean_absolute_difference_in_changes_between_members_as_percent_of_their_mean_size": 18.0}, "RPBE against r²SCAN+rVV10": {"on_each_member's_sign": {"agree": 3, "disagree": 0}, "on_each_pair's_order": {"agree": 3, "disagree": 0}, "mean_difference": 0.43, "mean_absolute_difference_as_percent_of_the_mean_size": 63.9, "mean_absolute_difference_in_changes_between_members_as_percent_of_their_mean_size": 47.5}, "CCSD(T) on a cluster against r²SCAN+rVV10": {"on_each_member's_sign": {"agree": 2, "disagree": 0}, "on_each_pair's_order": {"agree": 1, "disagree": 0}, "mean_difference": 0.09, "mean_absolute_difference_as_percent_of_the_mean_size": 10.8, "mean_absolute_difference_in_changes_between_members_as_percent_of_their_mean_size": 16.0}, "ωB97M-V on a cluster against r²SCAN+rVV10": {"on_each_member's_sign": {"agree": 2, "disagree": 0}, "on_each_pair's_order": {"agree": 1, "disagree": 0}, "mean_difference": -0.02, "mean_absolute_difference_as_percent_of_the_mean_size": 2.4, "mean_absolute_difference_in_changes_between_members_as_percent_of_their_mean_size": 8.0}}}, {"quantity": "the reaction energy, in eV", "methods_and_checks": [{"for": ["Ge, at two bonded surface atoms (bare Ge and bare Ge)", "Si, at two bonded surface atoms (bare Si and bare Si)"], "about": "Plane-wave PAW DFT on slabs in the DFT code, with no zero-point terms. A learned potential proposed the structures, r²SCAN+rVV10 converged them, and any other method is a single point on those. This sort of step missed our check against measurements. Against 3 measured activation energies of hydrides' and HCl's sticking on Si(001) and Ge(001), with zero-point terms added and the lowest of our mechanisms for each, r²SCAN+rVV10 was off by 0.33 eV on average (98% of their mean size), and too low in each. On the same structures the error was 0.26 eV (77%) in HSE06-D3(BJ), 0.21 eV (62%) in rev-vdW-DF2, 0.19 eV (57%) in RPBE. An apparent activation energy of sticking is only a rough measure of the saddle's energy from the gas. RPBE has no dispersion term, so can put a state that dispersion binds, as it does a large adsorbed molecule, far too high. The methods' agreement is therefore also counted without it. A value “on a cluster” is a hybrid's on the slab, corrected to the named method on a cluster that is cut from it, and so isn't independent of that hybrid's."}, {"for": ["diamond, at two bonded surface atoms (bare C and bare C)"], "about": "Plane-wave PAW DFT on slabs in the DFT code, with no zero-point terms. A learned potential proposed the structures, r²SCAN+rVV10 converged them, and any other method is a single point on those. This sort of step missed our check against measurements. Against 3 measured activation energies of hydrides' and HCl's sticking on Si(001) and Ge(001), with zero-point terms added and the lowest of our mechanisms for each, r²SCAN+rVV10 was off by 0.33 eV on average (98% of their mean size), and too low in each. On the same structures the error was 0.26 eV (77%) in HSE06-D3(BJ), 0.21 eV (62%) in rev-vdW-DF2, 0.19 eV (57%) in RPBE. An apparent activation energy of sticking is only a rough measure of the saddle's energy from the gas. RPBE has no dispersion term, so can put a state that dispersion binds, as it does a large adsorbed molecule, far too high. The methods' agreement is therefore also counted without it."}], "members": [{"member": "Ge, at two bonded surface atoms (bare Ge and bare Ge)", "r²SCAN+rVV10": -1.45, "CCSD(T) on a cluster": -1.42, "HSE06-D3(BJ)": -1.34, "rev-vdW-DF2": -1.04, "RPBE": -0.73, "ωB97M-V on a cluster": -1.45}, {"member": "Si, at two bonded surface atoms (bare Si and bare Si)", "r²SCAN+rVV10": -2.91, "CCSD(T) on a cluster": -2.82, "HSE06-D3(BJ)": -2.73, "rev-vdW-DF2": -2.63, "RPBE": -2.25, "ωB97M-V on a cluster": -2.87}, {"member": "diamond, at two bonded surface atoms (bare C and bare C)", "r²SCAN+rVV10": -2.36, "HSE06-D3(BJ)": -2.46, "rev-vdW-DF2": -2.24, "RPBE": -1.61, "ωB97M-V": -2.69}], "agreement": {"margin": 0.03, "all methods but CCSD(T) on a cluster and RPBE and ωB97M-V on a cluster": {"on_each_member's_sign": {"agree": 3, "disagree": 0}, "on_each_pair's_order": {"agree": 3, "disagree": 0}}, "all methods": {"on_each_member's_sign": {"agree": 3, "disagree": 0}, "on_each_pair's_order": {"agree": 3, "disagree": 0}}, "HSE06-D3(BJ) against r²SCAN+rVV10": {"on_each_member's_sign": {"agree": 3, "disagree": 0}, "on_each_pair's_order": {"agree": 3, "disagree": 0}, "mean_difference": 0.0633, "mean_absolute_difference_as_percent_of_the_mean_size": 5.8, "mean_absolute_difference_in_changes_between_members_as_percent_of_their_mean_size": 19.2}, "rev-vdW-DF2 against r²SCAN+rVV10": {"on_each_member's_sign": {"agree": 3, "disagree": 0}, "on_each_pair's_order": {"agree": 3, "disagree": 0}, "mean_difference": 0.27, "mean_absolute_difference_as_percent_of_the_mean_size": 12.1, "mean_absolute_difference_in_changes_between_members_as_percent_of_their_mean_size": 19.9}, "RPBE against r²SCAN+rVV10": {"on_each_member's_sign": {"agree": 3, "disagree": 0}, "on_each_pair's_order": {"agree": 3, "disagree": 0}, "mean_difference": 0.71, "mean_absolute_difference_as_percent_of_the_mean_size": 31.7, "mean_absolute_difference_in_changes_between_members_as_percent_of_their_mean_size": 6.2}, "CCSD(T) on a cluster against r²SCAN+rVV10": {"on_each_member's_sign": {"agree": 2, "disagree": 0}, "on_each_pair's_order": {"agree": 1, "disagree": 0}, "mean_difference": 0.06, "mean_absolute_difference_as_percent_of_the_mean_size": 2.8, "mean_absolute_difference_in_changes_between_members_as_percent_of_their_mean_size": 4.1}, "ωB97M-V on a cluster against r²SCAN+rVV10": {"on_each_member's_sign": {"agree": 2, "disagree": 0}, "on_each_pair's_order": {"agree": 1, "disagree": 0}, "mean_difference": 0.02, "mean_absolute_difference_as_percent_of_the_mean_size": 0.9, "mean_absolute_difference_in_changes_between_members_as_percent_of_their_mean_size": 2.7}}}]}